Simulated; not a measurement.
{"material": "amorphous SiO₂/largely crystalline HfO₂ with an oxide layer of Lu, at 3.6×10¹⁴ cations/cm²", "family": "thinner and thicker dipole layers between amorphous silica and largely crystalline hafnia", "design": {"dopant": "Lu", "codopant": null, "share": 50, "cations": 4}, "added_cations_1e14_per_cm2": {"Lu": 3.63}, "method": "Learned potentials made this structure. NEP89 quenched the two films, and PET-MAD relaxed them, and then, with every mass set to 25 u, melted the middle of the stack at 5000 K, held it at 3200 K for 4.5 ps, cooled it to 1400 K in 9 ps and then to 100 K, and relaxed it. r²SCAN at 500 eV (PAW, Γ point, dipole correction) then relaxed it for up to 12 steps, towards 0.12 eV/Å. Atoms tagged 0 stayed where the potentials put them, and those tagged 2 moved as one body. The undoped stacks' and crystalline oxides' values were calculated beforehand in the DFT code, with the same PAW files. A threshold shift is the vacuum step of a blank, which is the same stack with a layer of HfO₂, less this stack's. The blank's layer has as many cations as this one. What HSE06 adds to the blank is taken from a blank with eight. No cell was tested for whether bonds still join the silica to the hafnia.", "check_against_measurements": "At this dose the method failed its check. With La, Al and Y, mean shifts from the blank were 0.165 V off, where predicting no shift gives 0.166, though the three came out in the measured order. From the stack with no layer, which wasn't the check's zero, they were 0.05 V off. The measured values were interpolated or scaled from other doses, and the other elements and quantities are unchecked at this one. No measured shift was compared for Lu.", "limits": "There is no silicon channel, gate metal or fixed charge, and the layer was put at the interface by hand. The potentials have no explicit long-range electrostatics. PET-MAD's energies favour large dipoles more than r²SCAN's do, so it probably exaggerates differences between layers. The slab's free faces can set its gap. The melt's height is fixed by an assumed volume for each oxide, which the added thickness mostly repeats.", "note": "This is one small glass. Its step scatters from glass to glass by 0.6 to 1.2 V, depending on the layer, so only the mean of many is a prediction. A state's shares are as the DFT code divides it among the atoms, and another division would give other shares.", "zero_of_the_shifts": "The blank only adds HfO₂ to HfO₂, which should shift nothing, yet its vacuum step lies 0.21 ± 0.05 V from that of the stack with no layer, for an unknown cause. So the zero of these shifts is unsure by about that much, and those from the blank were mostly more negative than the measured ones. This layer's mean shift is negative from the blank and positive from the stack with no layer, so the calculation doesn't show which way it moves a threshold.", "threshold_shift_of_all_cells_V": {"mean": -0.047, "standard_error": 0.087, "cells": 128, "mean_from_the_stack_with_no_layer": 0.166}, "r2SCAN": {"vacuum_step_hafnia_less_silica_eV": -1.157, "slab_gap_eV": 4.291, "highest_filled_state_shares": {"Si": 0.01, "O": 0.9, "Hf": 0.04, "Lu": 0.05}, "lowest_empty_state_shares": {"Si": 0.0, "O": 0.41, "Hf": 0.59, "Lu": 0.0}, "threshold_shift_V": -0.024, "largest_force_left_eV_per_angstrom": 0.496, "dopants": {"Lu": {"effective_coordination_number": 5.29, "oxygen_bond_angstrom": 2.205, "share_of_its_oxygens_on_Si": 0.33, "share_of_its_oxygens_on_Hf": 0.78}}, "Si_O_Si_bridges": 43, "oxygens_on_one_Si": 10, "O_O_bonds": 0}, "structure_from_the_learned_potentials": {"cell_angstrom": [10.5, 10.5, 28.0], "elements": "Si O O O O O O O O O Si Si O Si O O O O O Si O O Si Si Si O O Si O O O O O Si Si Si Si O O O Si O Si O O Si O Si O O O O O O O Si Si O O Si O Si Si O O Si O O O O O Si Hf Hf O Hf Hf O O O Hf O Hf O O O O O O O O O O O Hf Hf O O O O O O O O O O O Hf O O O Hf O Hf Hf O Hf O O Hf O Hf Hf O O Hf O O Hf O O Hf Hf O Hf O O O Hf O Hf O O Hf O O Lu O Lu O Lu O Lu O", "tags": "0100100000001111101000011001101000111101010101101010101100100110000111101112121222122222222111221122211212211212121112121222111221112121111212211111111111", "positions_angstrom": [[1.001, 0.464, 6.412], [0.769, 9.321, 10.406], [0.733, 9.462, 5.785], [10.414, 1.648, 6.07], [2.493, 10.072, 12.307], [9.079, 9.995, 8.749], [3.467, 5.588, 7.624], [7.79, 6.24, 5.424], [2.524, 7.428, 5.798], [0.857, 7.606, 7.736], [3.625, 1.691, 6.875], [9.263, 5.832, 6.006], [9.913, 1.953, 12.312], [3.526, 0.29, 13.432], [7.428, 1.013, 12.537], [7.917, 3.62, 12.645], [9.201, 6.039, 12.134], [1.061, 4.887, 7.973], [4.391, 6.576, 14.569], [0.24, 6.236, 8.366], [2.949, 3.075, 7.362], [9.174, 3.035, 8.103], [0.988, 7.881, 6.134], [7.989, 3.755, 14.308], [3.457, 3.133, 10.945], [4.939, 6.402, 5.475], [7.831, 2.153, 6.046], [0.471, 2.445, 11.155], [10.432, 6.35, 9.932], [4.55, 7.909, 7.556], [4.482, 1.976, 10.336], [6.599, 3.22, 8.103], [0.977, 0.293, 8.017], [2.572, 4.368, 8.236], [8.301, 2.231, 11.923], [0.109, 10.407, 9.324], [9.511, 5.272, 10.758], [7.265, 9.075, 10.62], [10.41, 6.859, 5.414], [5.321, 8.197, 12.406], [3.802, 6.824, 6.591], [7.953, 2.316, 10.336], [9.294, 2.764, 6.48], [8.21, 4.799, 9.862], [5.089, 1.95, 6.208], [5.699, 8.591, 10.903], [2.89, 4.077, 9.756], [7.906, 3.385, 9.08], [2.054, 2.465, 11.581], [3.947, 0.714, 8.109], [4.902, 1.107, 13.153], [9.305, 6.053, 7.63], [0.172, 1.368, 10.019], [6.349, 5.993, 7.586], [0.003, 3.966, 10.863], [6.428, 1.169, 13.816], [7.565, 9.588, 9.079], [6.233, 4.165, 5.649], [2.25, 7.4, 12.018], [6.339, 5.727, 5.979], [6.504, 0.295, 8.854], [4.941, 0.622, 9.413], [1.474, 8.845, 11.84], [2.498, 0.951, 5.964], [7.126, 8.416, 8.06], [6.422, 2.822, 6.516], [9.533, 4.225, 5.754], [9.575, 3.597, 14.683], [5.545, 7.303, 9.887], [2.453, 1.221, 14.213], [4.714, 9.82, 10.376], [5.906, 7.376, 8.291], [1.766, 3.037, 18.492], [8.826, 3.031, 18.45], [8.726, 9.28, 16.882], [8.689, 6.987, 22.158], [5.301, 7.967, 18.37], [1.685, 8.241, 20.573], [1.283, 9.372, 16.789], [1.688, 0.266, 20.768], [3.438, 9.653, 21.057], [5.188, 8.241, 20.575], [5.584, 8.358, 14.488], [10.441, 5.837, 22.581], [3.438, 3.03, 22.528], [8.688, 5.514, 20.771], [10.438, 8.277, 22.53], [5.186, 2.99, 20.572], [6.934, 3.029, 22.527], [6.937, 8.279, 22.533], [3.439, 0.59, 22.582], [3.763, 9.512, 14.418], [3.367, 4.268, 18.961], [5.695, 8.75, 16.545], [3.438, 4.402, 21.057], [10.438, 9.652, 21.059], [8.396, 1.331, 17.362], [2.385, 4.933, 14.285], [10.439, 3.028, 22.526], [6.937, 0.59, 22.586], [1.688, 2.992, 20.572], [7.482, 7.92, 14.163], [8.719, 4.424, 17.105], [3.439, 5.839, 22.584], [4.79, 3.902, 16.669], [8.687, 8.241, 20.575], [5.19, 0.266, 20.767], [9.261, 7.371, 13.6], [10.163, 6.761, 15.127], [5.187, 5.516, 20.768], [4.778, 6.37, 17.329], [6.938, 9.652, 21.061], [0.207, 0.905, 15.468], [1.69, 6.986, 22.155], [4.867, 2.797, 18.4], [3.472, 8.793, 18.784], [6.906, 10.444, 16.916], [8.687, 0.265, 20.772], [7.161, 6.825, 18.272], [5.189, 1.737, 22.155], [6.901, 9.414, 18.853], [8.688, 1.737, 22.157], [5.188, 6.987, 22.157], [6.936, 5.84, 22.581], [10.498, 4.24, 18.955], [3.361, 5.929, 12.944], [6.486, 10.394, 14.812], [10.439, 0.589, 22.582], [1.689, 1.738, 22.155], [1.658, 3.857, 16.556], [10.429, 9.453, 18.97], [10.181, 0.215, 17.287], [6.937, 4.403, 21.057], [5.699, 1.229, 17.596], [10.439, 4.402, 21.056], [6.974, 2.436, 14.677], [6.843, 3.794, 18.808], [10.298, 6.975, 18.269], [8.673, 8.071, 18.507], [1.691, 5.516, 20.765], [1.596, 8.126, 18.326], [3.434, 8.28, 22.527], [8.687, 2.991, 20.573], [3.414, 5.343, 16.21], [2.081, 6.554, 17.1], [0.136, 1.781, 18.411], [0.034, 5.486, 16.765], [3.175, 1.718, 18.348], [6.678, 5.138, 16.96], [3.986, 4.256, 12.0], [1.404, 9.824, 14.774], [7.289, 5.053, 14.903], [1.006, 2.816, 14.729], [0.287, 8.804, 13.037]]}, "structure_after_r2SCAN": {"cell_angstrom": [10.5, 10.5, 28.0], "elements": "Si O O O O O O O O O Si Si O Si O O O O O Si O O Si Si Si O O Si O O O O O Si Si Si Si O O O Si O Si O O Si O Si O O O O O O O Si Si O O Si O Si Si O O Si O O O O O Si Hf Hf O Hf Hf O O O Hf O Hf O O O O O O O O O O O Hf Hf O O O O O O O O O O O Hf O O O Hf O Hf Hf O Hf O O Hf O Hf Hf O O Hf O O Hf O O Hf Hf O Hf O O O Hf O Hf O O Hf O O Lu O Lu O Lu O Lu O", "tags": "0100100000001111101000011001101000111101010101101010101100100110000111101112121222122222222111221122211212211212121112121222111221112121111212211111111111", "positions_angstrom": [[1.001, 0.464, 6.412], [0.647, 9.18, 10.346], [0.733, 9.462, 5.785], [10.414, 1.648, 6.07], [2.454, 9.864, 12.043], [9.079, 9.995, 8.749], [3.467, 5.588, 7.624], [7.79, 6.24, 5.424], [2.524, 7.428, 5.798], [0.857, 7.606, 7.736], [3.625, 1.691, 6.875], [9.263, 5.832, 6.006], [9.776, 1.976, 12.339], [3.253, 0.06, 13.303], [7.263, 0.889, 12.528], [7.591, 3.498, 12.653], [9.118, 5.935, 12.091], [1.061, 4.887, 7.973], [4.226, 6.42, 14.132], [0.24, 6.236, 8.366], [2.949, 3.075, 7.362], [9.174, 3.035, 8.103], [0.988, 7.881, 6.134], [7.498, 3.568, 14.309], [3.386, 3.024, 10.925], [4.939, 6.402, 5.475], [7.831, 2.153, 6.046], [0.366, 2.389, 11.126], [10.417, 6.326, 9.927], [4.55, 7.909, 7.556], [4.466, 1.928, 10.324], [6.599, 3.22, 8.103], [0.977, 0.293, 8.017], [2.572, 4.368, 8.236], [8.098, 2.157, 11.936], [0.093, 10.338, 9.309], [9.485, 5.239, 10.713], [7.249, 9.075, 10.603], [10.41, 6.859, 5.414], [5.234, 8.37, 12.317], [3.802, 6.824, 6.591], [7.905, 2.301, 10.334], [9.294, 2.764, 6.48], [8.181, 4.797, 9.832], [5.089, 1.95, 6.208], [5.668, 8.606, 10.825], [2.884, 4.042, 9.756], [7.906, 3.385, 9.08], [1.954, 2.345, 11.481], [3.947, 0.714, 8.109], [4.623, 0.91, 13.063], [9.305, 6.053, 7.63], [0.042, 1.26, 10.065], [6.349, 5.993, 7.586], [-0.043, 3.92, 10.83], [6.133, 0.934, 13.741], [7.565, 9.588, 9.079], [6.233, 4.165, 5.649], [2.041, 7.185, 11.94], [6.339, 5.727, 5.979], [6.504, 0.295, 8.854], [4.939, 0.607, 9.386], [1.362, 8.671, 11.769], [2.498, 0.951, 5.964], [7.126, 8.416, 8.06], [6.422, 2.822, 6.516], [9.533, 4.225, 5.754], [9.079, 3.395, 14.736], [5.559, 7.271, 9.876], [2.074, 0.926, 14.046], [4.674, 9.766, 10.235], [5.906, 7.376, 8.291], [0.945, 2.36, 18.363], [8.036, 2.446, 18.304], [8.014, 8.736, 16.766], [7.884, 6.336, 22.005], [4.53, 7.464, 18.146], [0.88, 7.59, 20.421], [0.599, 8.772, 16.699], [0.883, -0.385, 20.615], [2.633, 9.002, 20.904], [4.382, 7.59, 20.423], [5.339, 8.055, 14.273], [9.636, 5.186, 22.428], [2.632, 2.379, 22.376], [7.883, 4.863, 20.619], [9.633, 7.626, 22.377], [4.381, 2.339, 20.419], [6.129, 2.378, 22.375], [6.132, 7.628, 22.38], [2.634, -0.061, 22.429], [3.45, 9.302, 14.334], [2.552, 3.667, 18.751], [5.094, 8.275, 16.355], [2.633, 3.751, 20.904], [9.633, 9.0, 20.907], [7.746, 0.815, 17.098], [2.013, 4.631, 14.382], [9.633, 2.377, 22.374], [6.132, -0.062, 22.434], [0.883, 2.34, 20.419], [7.277, 7.673, 14.024], [7.924, 3.871, 17.018], [2.634, 5.188, 22.432], [4.121, 3.264, 16.578], [7.882, 7.59, 20.423], [4.385, -0.386, 20.615], [9.084, 7.262, 13.532], [9.794, 6.386, 15.003], [4.382, 4.865, 20.616], [3.987, 5.868, 17.086], [6.132, 9.001, 20.909], [-0.206, 0.459, 15.427], [0.884, 6.335, 22.003], [4.102, 2.176, 18.287], [2.675, 8.19, 18.638], [6.256, 9.938, 16.817], [7.882, -0.386, 20.62], [6.321, 6.282, 18.161], [4.383, 1.086, 22.003], [6.142, 8.85, 18.729], [7.883, 1.086, 22.004], [4.382, 6.336, 22.005], [6.131, 5.189, 22.429], [9.718, 3.596, 18.802], [2.969, 5.63, 12.95], [6.162, 10.142, 14.72], [9.633, -0.062, 22.43], [0.884, 1.087, 22.002], [0.907, 3.225, 16.444], [9.638, 8.836, 18.82], [9.495, -0.381, 17.12], [6.131, 3.751, 20.904], [5.023, 0.635, 17.601], [9.634, 3.751, 20.904], [6.553, 2.223, 14.628], [6.065, 3.215, 18.712], [9.437, 6.371, 18.051], [7.879, 7.494, 18.364], [0.886, 4.865, 20.612], [0.78, 7.484, 18.23], [2.629, 7.629, 22.374], [7.882, 2.34, 20.42], [2.588, 4.597, 16.372], [1.265, 5.862, 17.16], [-0.645, 1.103, 18.362], [-0.737, 4.884, 16.517], [2.406, 1.099, 18.135], [5.897, 4.597, 16.865], [3.844, 4.061, 12.07], [1.271, 9.477, 14.867], [6.724, 4.819, 14.894], [0.395, 2.279, 14.533], [0.228, 8.679, 13.04]]}, "run_times": ["melt and quench of 2 cells with the learned potential PET-MAD, 64 runs (154 atoms): 1,735 to 4,875 s each on 4 vCPUs (AMD EPYC, Intel Xeon).", "r²SCAN relaxation, 128 runs (154 atoms): 93 to 988 s each on 16 vCPUs (AMD EPYC, Intel Xeon).", "HSE06 single point, 4 runs (154 atoms): 385 to 633 s each on 16 vCPUs (AMD EPYC, Intel Xeon)."]}